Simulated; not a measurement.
{"formula": "TlCdO(PO4)", "space_group": "C2/c", "property": "Bader charges", "method": {"name": "r²SCAN, with Bader's analysis of the density", "program": "our DFT code", "known_error": "In our tests on over 100 crystals, our DFT code's and VASP's mean charges of an element differed by 0.01 e in the median, and by about 0.3 e at most, in perchlorates, where our DFT code's match a calculation with all the electrons."}, "notes": ["Sites are numbered by element in the order of the structure's list, and are given only where an element's atoms differ by 0.05 e or more.", "A Bader charge is not an oxidation state: in a salt it's usually smaller, and in an alloy it also counts how the atoms share the space.", "Our own script averages the atoms' charges, and gives any maximum of the density on a bond between two like atoms of a non-metal or metalloid to those atoms.", "The values leave out spin–orbit coupling.", "The remaining notes are on the crystal's structure and ground state.", "The gap of an oxide of Zn, Cd, In or tetravalent Sn in r²SCAN is often half the real one."], "values": {"mean_charges_e": {"Tl": 1.74, "Cd": 1.42, "P": 3.84, "O": -1.4}, "charges_of_unlike_sites_e": {"O1": -1.04, "O2": -1.5, "O3": -1.48}, "mean_basin_volumes_Å3": {"Tl": 15.4, "Cd": 15.6, "P": 2.9, "O": 14.3}}, "structure": {"cell": {"a": 7.022, "b": 8.961, "c": 7.18, "beta": 111.07}, "sites": [["Tl", "4a", 0, 0, 0], ["Cd", "4e", 0, 0.343, 0.25], ["P", "4e", 0, 0.6689, 0.25], ["O", "4e", 0, 0.108, 0.25], ["O", "8f", 0.1171, 0.233, 0.6501], ["O", "8f", 0.1461, 0.4381, 0.9086]], "relaxed_in": "r²SCAN", "starting_structure": "a calculated one from the Alexandria database"}, "ground_state": {"method": "r²SCAN", "program": "our DFT code", "energy_above_hull_meV_per_atom": 43, "magnetic_order": "none"}, "run_times": {"this_property": ["Our DFT code, r²SCAN single point with Bader charges (16 atoms, 216 k-points): 17 s on 16 vCPUs (Intel Xeon)."]}}